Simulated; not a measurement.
{"subject": "Diffusion of one Nb adatom at a close-packed step of Pd(100)", "series": ["Adatoms at a close-packed step of Pd(100), in which the adatom changes", "Nb adatoms at a close-packed step of metals' fcc (100) faces, in which the substrate's metal changes"], "substrate": "The cell has Pd₈₀ and one adatom, in 10.96 × 12.56 Å at 84°, and is 23.5 Å high. It was cut from the fcc crystal (a = 3.875 Å in PBEsol), with close-packed rows along x, and its lowest 40 atoms are held. The slab is the vicinal (9 1 1) face, whose straight steps have no kinks and lie only four or five rows apart. The clean slab was relaxed in each semilocal method, also from one random shake, which found nothing lower by over 0.02 eV. No other reconstruction was tried, whatever the real face does.", "method": {"PBEsol": "Plane-wave PAW in the DFT code, with a cutoff of 420 eV (the middle of a smooth one), 3 × 3 k-points centred on Γ, Gaussian smearing of 0.15 eV extrapolated to zero, and a dipole correction. Sites and saddles were run without spin, unless a test of each found a lower magnetic state. Each site and saddle is converged to 0.03 eV/Å on DFT's own forces, and each saddle's DFT curvature along its path is negative or nearly zero, unless a doubt says otherwise. Forces had an SCF tolerance of 1e-6 eV an atom, which is looser than the default. Each energy had the default, and the program's search for lower electronic states. In a magnetic slab that search keeps the order of the slab's moments.", "r²SCAN+rVV10": "Converged in the same way at its own lattice constant (+0.4%), with a cutoff of 450 eV. Its points began at PBEsol's, and it had no search of its own for other sites or paths.", "RPBE": "Converged in the same way at its own lattice constant (+2.7%), with a cutoff of 420 eV. PBEsol's points didn't give its barriers, so it had a search of its own, from those paths.", "search": "The learned potential PET-MAD-S v1.6.0 and then PET-OMAD-S v1.0.0, corrected to this case's 33 PBEsol points, proposed the structures. From 20 unlike places it found 4 sites and traced 6 paths between sites, and 1 exchange with one surface atom, of which DFT followed the lowest if it came within about 0.6 eV of the hops. Every energy here is DFT's, but which sites a saddle joins, and the stability of each point in other directions, rest on that corrected potential.", "left_out": "The energies have no zero-point or thermal part, and no spin–orbit coupling. The cell is neutral, and the surface has no defects but those named."}, "known_errors": ["Against 5 measured barriers along steps, r²SCAN+rVV10's median error is 35% (0.27 eV), and against 10 measured Ehrlich–Schwoebel barriers it is 0.15 eV (120% of their mean size), with 0.68 eV the worst. PBEsol's are 39% and 136%, and RPBE's 30% and 98%. Always guessing the median measured value would err by 18% and 0.05 eV (44%), so both miss our marks. It was noticed afterwards that one measured descent probably counts from a trap at the step's brink. Counted so, r²SCAN+rVV10's median error falls to 0.10 eV (85%), which still misses. Real steps have kinks, at which descent can be easier. On flat faces, mostly of metals, r²SCAN+rVV10's barriers have a median error of 26% against 87 measurements, which misses our mark of 20%.", "Against 26 measured adsorption energies of metal atoms, nearly all on metals, r²SCAN+rVV10's median error is 26% (0.53 eV; always guessing the measured median gives 15%), and it binds too strongly in 21. That misses our mark of 10%.", "A harder search from other starts, begun on another potential, was made for 7 random cases of this sort (1 slower one had not ended, and may do worse). It changed none of 27 barriers by over 0.03 eV, and 1 more had a value in only one of the searches. Rearranged structures are only met by chance, and it met one over 0.1 eV below the usual search's lowest in none of those cases.", "In 4 random cases at steps, one more layer with a finer k-mesh and more vacuum changed barriers by a mean of 0.02 eV (4% of their mean size) and at most 0.05 eV, and adsorption energies by a mean of 0.01 eV (1% or less of their mean size) and at most 0.01 eV. It changed one case's Ehrlich–Schwoebel barriers by more, from +0.09 to -0.06 eV by a hop, and from -0.07 to -0.16 by exchange. Wider terraces weren't tried. "], "meanings": "An adsorption energy is from the clean slab and the free atom, and is negative where the atom binds. The terrace's hop runs along the step, between the first and second rows behind the edge's own. A barrier for descending counts from the lowest site at the brink, or from the terrace's if the brink has none. An Ehrlich–Schwoebel barrier is the descent's saddle less that of the terrace's hop. In an exchange the adatom takes the place of an atom of the edge, and pushes it out to the step's foot. Exchange on the terrace and along the foot isn't covered, though on some (100) faces it is the terrace's easier move.", "doubts": ["Some of these results are doubtful; see the notes after them."], "energies_eV": {"barrier for hopping on the terrace": {"PBEsol": 1.712, "r²SCAN+rVV10": 1.715}, "barrier for hopping along the step's foot": {"PBEsol": 0.951, "r²SCAN+rVV10": 0.956, "RPBE": 0.892}, "barrier for descending by a hop": {"PBEsol": 2.498, "r²SCAN+rVV10": 2.44}, "Ehrlich–Schwoebel barrier, by a hop": {"PBEsol": 0.877, "r²SCAN+rVV10": 0.826}, "barrier for descending by exchange": {"PBEsol": 0.021, "r²SCAN+rVV10": 0.001}, "Ehrlich–Schwoebel barrier, by exchange": {"PBEsol": -1.6, "r²SCAN+rVV10": -1.614}, "energy at the step's foot, from the terrace": {"r²SCAN+rVV10": -0.583, "RPBE": -0.472}, "adsorption energy at the step's foot": {"PBEsol": -8.576, "r²SCAN+rVV10": -7.539, "RPBE": -7.026}, "adsorption energy in the rearranged structure": {"PBEsol": -9.383}}, "not_found": ["RPBE has no barrier for hopping on the terrace, as it didn't converge on a saddle at the top of the path.", "RPBE has no barrier for descending by a hop, as it didn't converge on a saddle at the top of the path.", "RPBE has no barrier for descending by exchange, as it didn't converge on a saddle at the top of the path."], "agreement_between_methods": ["The barrier for hopping along the step's foot spans 0.064 eV among these 3 methods, or 7% of their mean size.", "The adsorption energy at the step's foot spans 1.550 eV among these 3 methods, or 20% of their mean size.", "Of descent by a hop and descent by exchange, descent by exchange is lower in PBEsol and r²SCAN+rVV10.", "They agree on the sign of each energy that more than one of them gives."], "sites_and_saddles_in_PBEsol": {"terrace site": {"nearest_neighbours_A": "4 Pd at 2.36, 1 Pd at 2.69", "distance_beyond_the_edge's_row_A": -4.03, "height_over_the_edge's_row_A": 1.08, "most_displaced_atom_of_the_slab": "Pd, by 0.29 Å", "adatom's_Bader_charge_e": 1.22, "adatom's_Hirshfeld_moment_muB": 0.0, "change_in_the_work_function_eV": -0.4, "atoms_around_the_adatom_A": "Nb 0.00 0.00 0.00; Pd -1.53 1.68 -0.65; Pd -1.54 -1.41 -1.10; Pd 1.54 1.67 -0.65; Pd 1.55 -1.41 -1.09; Pd 0.01 0.39 -2.67; Pd -2.71 0.43 -2.84; Pd 2.72 0.42 -2.84; Pd 0.01 -2.27 -3.25; Pd 0.01 3.14 -2.46"}, "saddle on the terrace": {"energy_over_the_terrace_site_eV": 1.712, "nearest_neighbours_A": "1 Pd at 2.23, 1 Pd at 2.24", "distance_beyond_the_edge's_row_A": -4.0, "height_over_the_edge's_row_A": 1.48, "most_displaced_atom_of_the_slab": "Pd, by 0.36 Å", "adatom's_Bader_charge_e": 1.12, "adatom's_Hirshfeld_moment_muB": 0.0, "change_in_the_work_function_eV": -0.59, "adatom's_rough_share_of_the_motion_along_the_path": 0.9, "atoms_around_the_adatom_A": "Nb 0.00 0.00 0.00; Pd -0.01 1.88 -1.20; Pd 0.02 -1.42 -1.73; Pd 2.66 1.47 -1.06; Pd -2.66 -1.16 -1.47; Pd -2.69 1.51 -1.09; Pd 2.71 -1.20 -1.49; Pd -1.35 0.47 -3.23; Pd 1.36 0.46 -3.23"}, "site at the brink": {"energy_over_the_terrace_site_eV": 0.091, "nearest_neighbours_A": "4 Pd at 2.36, 1 Pd at 2.60", "distance_beyond_the_edge's_row_A": -1.27, "height_over_the_edge's_row_A": 0.96, "most_displaced_atom_of_the_slab": "Pd, by 0.39 Å", "adatom's_Bader_charge_e": 1.23, "adatom's_Hirshfeld_moment_muB": 0.0, "change_in_the_work_function_eV": -0.39, "atoms_around_the_adatom_A": "Nb 0.00 0.00 0.00; Pd -1.54 -1.47 -1.00; Pd -1.51 1.72 -0.56; Pd 1.52 1.71 -0.56; Pd 1.54 -1.47 -1.00; Pd 0.00 0.38 -2.57; Pd -2.70 0.40 -2.73; Pd 2.71 0.40 -2.73; Pd 0.00 3.17 -2.28; Pd 0.00 -2.31 -3.15"}, "saddle of the descent by a hop": {"energy_over_the_terrace_site_eV": 2.589, "nearest_neighbours_A": "2 Pd at 2.22", "distance_beyond_the_edge's_row_A": 0.41, "height_over_the_edge's_row_A": 1.4, "most_displaced_atom_of_the_slab": "Pd, by 0.30 Å", "adatom's_Bader_charge_e": 1.02, "adatom's_Hirshfeld_moment_muB": 0.0, "change_in_the_work_function_eV": -0.8, "adatom's_rough_share_of_the_motion_along_the_path": 0.82, "atoms_around_the_adatom_A": "Nb 0.00 0.00 0.00; Pd -1.66 -0.21 -1.45; Pd 1.66 -0.21 -1.45; Pd 0.00 1.58 -2.66; Pd 0.00 -1.15 -3.40; Pd 1.37 -2.85 -1.74; Pd -1.37 -2.85 -1.74"}, "saddle of the descent by exchange": {"energy_over_the_terrace_site_eV": 0.112, "nearest_neighbours_A": "1 Pd at 2.32, 1 Pd at 2.33, 1 Pd at 2.38, 1 Pd at 2.43, 1 Pd at 2.54", "distance_beyond_the_edge's_row_A": -1.2, "height_over_the_edge's_row_A": 0.82, "most_displaced_atom_of_the_slab": "Pd, by 0.74 Å", "adatom's_Bader_charge_e": 1.26, "adatom's_Hirshfeld_moment_muB": 0.0, "change_in_the_work_function_eV": -0.31, "adatom's_rough_share_of_the_motion_along_the_path": 0.37, "atoms_around_the_adatom_A": "Nb 0.00 0.00 0.00; Pd -1.31 -1.72 -0.84; Pd -1.25 1.94 -0.28; Pd 1.82 1.46 -0.46; Pd 1.74 -1.46 -0.86; Pd 0.28 0.29 -2.50; Pd -2.37 0.31 -2.52; Pd 0.32 3.04 -2.15; Pd 0.28 -2.41 -3.01; Pd 3.02 0.31 -2.64; Pd -3.83 1.36 -0.59"}, "site at the step's foot": {"nearest_neighbours_A": "2 Pd at 2.40, 2 Pd at 2.46, 1 Pd at 2.57", "distance_beyond_the_edge's_row_A": 2.71, "height_over_the_edge's_row_A": -0.33, "most_displaced_atom_of_the_slab": "Pd, by 0.20 Å", "adatom's_Bader_charge_e": 1.29, "adatom's_Hirshfeld_moment_muB": 0.0, "change_in_the_work_function_eV": -0.33, "atoms_around_the_adatom_A": "Nb 0.00 0.00 0.00; Pd 1.47 -0.99 -1.62; Pd -1.46 -0.99 -1.63; Pd -1.40 1.70 -1.09; Pd 1.40 1.71 -1.09; Pd 0.00 -2.57 0.03; Pd 0.00 0.63 -3.32; Pd -2.77 -2.76 -0.04; Pd 2.77 -2.76 -0.04"}, "saddle along the step's foot": {"energy_over_the_terrace_site_eV": 0.34, "nearest_neighbours_A": "1 Pd at 2.27, 1 Pd at 2.48, 2 Pd at 2.49", "distance_beyond_the_edge's_row_A": 2.2, "height_over_the_edge's_row_A": 0.0, "most_displaced_atom_of_the_slab": "Pd, by 0.39 Å", "adatom's_Bader_charge_e": 1.25, "adatom's_Hirshfeld_moment_muB": 0.0, "change_in_the_work_function_eV": -0.31, "adatom's_rough_share_of_the_motion_along_the_path": 0.69, "atoms_around_the_adatom_A": "Nb 0.00 0.00 0.00; Pd -0.01 -0.52 -2.21; Pd 1.38 -2.05 -0.20; Pd -1.38 -2.06 -0.20; Pd 0.00 2.13 -1.30; Pd 2.71 -0.35 -1.77; Pd -2.72 -0.35 -1.78; Pd 2.73 2.30 -1.44; Pd -2.74 2.29 -1.45; Pd 0.00 -3.20 -2.35; Pd 1.40 1.22 -3.61; Pd -1.41 1.22 -3.61"}, "rearranged structure": {"energy_over_the_terrace_site_eV": -1.417, "nearest_neighbours_A": "1 Pd at 2.58, 2 Pd at 2.60, 2 Pd at 2.61, 2 Pd at 2.62, 1 Pd at 2.63", "distance_beyond_the_edge's_row_A": 4.19, "height_over_the_edge's_row_A": -1.96, "most_displaced_atom_of_the_slab": "Pd, by 2.65 Å, with its neighbours 1 Pd at 2.58, 1 Pd at 2.61, 1 Pd at 2.66, 1 Pd at 2.67, 1 Pd at 2.71 Å", "adatom's_Bader_charge_e": 1.39, "adatom's_Hirshfeld_moment_muB": 0.0, "change_in_the_work_function_eV": -0.11, "atoms_around_the_adatom_A": "Nb 0.00 0.00 0.00; Pd -0.01 -2.58 -0.10; Pd -1.36 1.59 -1.54; Pd 1.37 1.59 -1.53; Pd -1.36 -1.09 -1.94; Pd 1.36 -1.08 -1.95; Pd 2.61 0.00 0.25; Pd -2.61 -0.01 0.22; Pd 0.00 2.57 0.59; Pd 0.01 0.56 -3.68; Pd -2.71 -2.67 -0.18; Pd 2.69 -2.71 -0.28; Pd -2.75 2.69 0.57; Pd 2.76 2.69 0.57"}}, "clean_surface": {"work_function_eV": {"PBEsol": 5.15, "r²SCAN+rVV10": 5.07, "RPBE": 4.82}, "largest_Hirshfeld_moment_of_an_atom_muB": {"PBEsol": 0.0, "r²SCAN+rVV10": 0.48, "RPBE": 0.33}}, "free_atom": {"moment_muB": {"PBEsol": 5.0, "r²SCAN+rVV10": 5.0, "RPBE": 5.0}, "has_fractional_occupations_in": ["PBEsol"]}, "notes_on_the_results": {"doubts": ["The search met a structure in which the atom has gone beneath the surface, or displaced or reacted with its atoms, and which is 0.81 eV lower in PBEsol and 0.74 eV lower in RPBE. So any barriers are those of a metastable adatom, and the barrier to that structure, which wasn't calculated, may be lower.", "In RPBE a path between sites leads down into a rearranged structure, on the corrected potential. It wasn't counted as a hop, so the atom may well sink or react before it hops, and no rates are given.", "For the site at the brink and saddle of the descent by exchange, the program warned in r²SCAN+rVV10 that it couldn't confirm the electronic state as the lowest.", "For the saddle along the step's foot, the program warned in RPBE that it couldn't confirm the electronic state as the lowest.", "The clean slab is magnetic in r²SCAN+rVV10 (up to 0.48 μB on an atom) and RPBE (up to 0.33 μB on an atom), but not in PBEsol. That magnetism may be an error of the functional, which its values then carry."]}, "run_times": ["r²SCAN+rVV10 relaxation of a bulk metal in the DFT code (1 atoms): 9 s on 8 vCPUs (AMD EPYC).", "r²SCAN+rVV10 relaxation of a clean slab (80 atoms): 90 s on one H100.", "PBEsol relaxation of a bulk metal in the DFT code (1 atoms): 7 s on 8 vCPUs (AMD EPYC).", "PBEsol relaxation of a clean slab, 2 runs (80 atoms): 15 to 28 s each on one H100.", "search for sites and paths on the learned potential PET-MAD-S v1.6.0 (81 atoms): 587 s on 8 vCPUs (AMD EPYC).", "PBEsol single points that steer the search in the DFT code, 6 runs (81 atoms): 18 to 27 s each on one H100.", "search for sites and paths on the learned potential PET-OMAD-S v1.0.0, corrected to the DFT points so far, 8 runs (81 atoms): 123 to 1,047 s each on 8 vCPUs (AMD EPYC, Intel Xeon).", "PBEsol points that settle a minimum, and its search for lower states, in the DFT code, 4 runs (81 atoms): 33 to 51 s each on one H100.", "PBEsol points that settle a saddle, and its search for lower states, in the DFT code, 4 runs (81 atoms): 34 to 43 s each on one H100.", "PBEsol single point of a clean slab, with the search for lower states, in the DFT code (80 atoms): 31 s on one H100.", "PBEsol states of a free atom in the DFT code (1 atoms): 28 s on 8 vCPUs (AMD EPYC).", "PBEsol single points for the adatom's vibrations in the DFT code, 6 runs (81 atoms): 21 to 30 s each on one H100.", "r²SCAN+rVV10 single point of a clean slab, with the search for lower states, in the DFT code (80 atoms): 29 s on one H100.", "r²SCAN+rVV10 states of a free atom in the DFT code (1 atoms): 89 s on 8 vCPUs (AMD EPYC).", "r²SCAN+rVV10 points that settle a minimum, and its search for lower states, in the DFT code, 3 runs (81 atoms): 57 to 75 s each on one H100.", "r²SCAN+rVV10 points that settle a saddle, and its search for lower states, in the DFT code, 4 runs (81 atoms): 57 to 96 s each on one H100.", "RPBE relaxation of a bulk metal in the DFT code (1 atoms): 12 s on 8 vCPUs (AMD EPYC).", "RPBE relaxation of a clean slab, 2 runs (80 atoms): 16 to 27 s each on one H100.", "RPBE single point of a clean slab, with the search for lower states, in the DFT code (80 atoms): 23 s on one H100.", "RPBE states of a free atom in the DFT code (1 atoms): 17 s on 8 vCPUs (AMD EPYC).", "RPBE points that settle a minimum, and its search for lower states, in the DFT code, 4 runs (81 atoms): 47 to 134 s each on one H100.", "RPBE points that settle a saddle, and its search for lower states, in the DFT code, 13 runs (81 atoms): 35 to 116 s each on one H100.", "search for sites and paths on the learned potential PET-OMat-S v1.0.0, corrected to the DFT points so far (81 atoms): 1,153 s on 8 vCPUs (AMD EPYC).", "RPBE single points that steer the search in the DFT code, 3 runs (81 atoms): 18 to 31 s each on one H100."]}